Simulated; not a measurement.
{"title": "Si₃H₈(g) → SiH(SiH₃)₂* + H*, at an adatom and the nearest rest atom (bare Ge and bare Ge) on Ge(111)-2×2 with adatoms", "sort": "dissociative adsorption", "process": "epitaxy on Ge from the vapour, or its doping, pretreatment or contamination", "equation": "Si₃H₈(g) → SiH(SiH₃)₂* + H*", "surface": "Ge(111)-2×2 with adatoms: one adatom over a second-layer atom (the T4 site) and one rest atom in each 2×2 unit, as a model of the clean face's larger reconstruction. It is clean. The site is an adatom and the nearest rest atom (Ge and Ge), which are bare. In the equation, * marks a group on the surface.", "molecules": ["trisilane"], "series": [{"series": "dissociative adsorption, as the reaction changes (crystal: Ge; face: (111)-2×2 with adatoms; cover of the other sites: none; at an adatom and the nearest rest atom (bare Ge and bare Ge))", "what_changes": "the reaction", "here": "Si₃H₈(g) → SiH(SiH₃)₂* + H*"}, {"series": "dissociative adsorption, as the crystal changes (reaction: Si₃H₈(g) → SiH(SiH₃)₂* + H*; face: (111)-2×2 with adatoms; cover of the other sites: none; site: an adatom and the nearest rest atom)", "what_changes": "the crystal", "here": "Ge, at an adatom and the nearest rest atom (bare Ge and bare Ge)"}, {"series": "dissociative adsorption, as the face changes (reaction: Si₃H₈(g) → SiH(SiH₃)₂* + H*; crystal: Ge; cover of the other sites: none)", "what_changes": "the face", "here": "(111)-2×2 with adatoms, at an adatom and the nearest rest atom (bare Ge and bare Ge)"}], "method": {"slab": "The slab has 8 atomic layers, and was built at the bulk's r²SCAN+rVV10 lattice constants. Its lowest two layers are held, as is the underside's ending of H. The top's reconstruction and cover were chosen, and weren't tested against others. For this record DFT relaxed all but the 36 held atoms of the slab's 111 (Ge₉₉H₁₂), in a periodic cell of 13.86 by 13.86 Å at 60° (1.66 nm²) that is 32.5 Å high.", "dft": "Plane-wave PAW DFT in our DFT code, with a cutoff of 510 eV (around which the plane waves fade out), a 2×2 mesh of k-points shifted from Γ by 0.5 and 0.5 of a step, Gaussian smearing of 0.02 eV and a dipole correction. Each gas is one molecule in a box, at the same cutoff. Structures were converged on r²SCAN+rVV10's own forces, to 0.03 eV/Å unless a doubt says otherwise, by our optimiser, in which a learned potential only chooses the next point. Each energy is then a single point with a search for lower electronic states, magnetic ones included. The values in HSE06-D3(BJ), rev-vdW-DF2 and RPBE are such single points on r²SCAN+rVV10's structures, and not those methods' own minima or saddles. RPBE has no dispersion term, so can put a state that dispersion binds, as it does a large adsorbed molecule, far too high.", "search": "Paths were searched with the potential PET-MAD (PET-MAD-S 1.6, learned from r²SCAN without spin), with D3(BJ) added. From 4 choices of reacting atoms it relaxed 112 poses with the bonds half made, tried to climb from 18 of them to saddles, and drove the bonds from 10 other starts, and found 12 paths, repeats included. The choices were of these sorts: SiH(SiH₃)₂ goes to the Ge adatom and H to the Ge rest atom; SiH(SiH₃)₂ goes to the Ge rest atom and H to the Ge adatom. 5 of the lowest paths were then tried in DFT. The record gives one that runs downhill from the gas if there is one, and otherwise the lowest, preferring those without side reactions. Each saddle has a negative curvature in DFT, and was followed down on both sides. A lower path, or another reaction altogether, may exist. Any barrier between the gas and the path's start wasn't searched for in DFT.", "zero_point_terms": "They are harmonic, from the vibrations of 20 atoms at and around the reacting bonds, with all the others held. Each is for r²SCAN+rVV10's own states, and needn't suit a method whose value is between others.", "warnings": "The optimiser's points go through the program's interface for dynamics, which can warn of a trajectory's energy whenever the search jumps to an unrelated structure. A real change of electronic state at a given structure shows against its single point, and is then listed as a doubt."}, "known_errors": ["This sort of step missed our check against measurements. Against 3 measured activation energies of hydrides' and HCl's sticking on Si(001) and Ge(001), with zero-point terms added and the lowest of our mechanisms for each, r²SCAN+rVV10 was off by 0.33 eV on average (98% of their mean size), and too low in each. On the same structures the error was 0.26 eV (77%) in HSE06-D3(BJ), 0.21 eV (62%) in rev-vdW-DF2, 0.19 eV (57%) in RPBE. An apparent activation energy of sticking is only a rough measure of the saddle's energy from the gas.", "In 94 random steps of this kind, a second search with two to four times the tries found a path more than 0.1 eV lower, or one with no barrier, in 6, where barriers averaged 1.0 eV. Six slower ones hadn't ended, and neither search can find a mechanism that wasn't among its routes.", "On our structures, mostly of non-metals, VASP's single points repeated 133 of r²SCAN+rVV10's barriers to 0.008 eV on average (1% of their mean size), and 159 reaction energies to 0.012 eV (1%). A finer k-mesh moved such values by under 0.01 eV on average (under 1%), and by 0.17 eV at most.", "Energies are electronic ones, extrapolated to no smearing, with no zero-point, thermal or entropy terms and no spin–orbit coupling. They hold for this slab and coverage, and the slab's size wasn't varied for this case."], "reacting_bonds": {"site_and_mechanism": "SiH(SiH₃)₂ goes to the Ge rest atom and H to the Ge adatom", "bonds_to_form": ["Si112–Ge3", "H121–Ge110"], "bonds_to_break": ["Si112–H121"]}, "outcome": "One saddle was found on the path.", "values": [{"quantity": "barrier", "definition": "The energy of the saddle less that of the path's start.", "eV": {"r²SCAN+rVV10": 0.53, "HSE06-D3(BJ)": 0.5, "rev-vdW-DF2": 0.61, "RPBE": 0.85}, "agreement": "The slab's 3 methods with dispersion span 0.11 eV, or 21% of r²SCAN+rVV10's value.", "zero_point_term_to_add_eV": {"r²SCAN+rVV10": -0.06}}, {"quantity": "saddle's energy from the gas", "definition": "The energy of the saddle less that of the reactants apart. It's negative where the saddle lies below the gas's level.", "eV": {"r²SCAN+rVV10": 0.07, "HSE06-D3(BJ)": -0.21, "rev-vdW-DF2": 0.17, "RPBE": 1.13}, "agreement": "The slab's 3 methods with dispersion disagree on the sign, and span 0.38 eV. RPBE, without dispersion, has the same sign as r²SCAN+rVV10.", "zero_point_term_to_add_eV": {"r²SCAN+rVV10": -0.04}}, {"quantity": "reverse barrier", "definition": "The energy of the saddle less that of the path's end.", "eV": {"r²SCAN+rVV10": 1.22, "HSE06-D3(BJ)": 1.28, "rev-vdW-DF2": 0.98, "RPBE": 1.21}, "agreement": "The slab's 3 methods with dispersion span 0.30 eV, or 25% of r²SCAN+rVV10's value.", "zero_point_term_to_add_eV": {"r²SCAN+rVV10": -0.05}}, {"quantity": "largest rise", "definition": "Each method's own largest rise from one state to a later one, between the reactants and the products, among the states that it calculated. In r²SCAN+rVV10 it's from the path's start to the saddle.", "eV": {"r²SCAN+rVV10": 0.53, "HSE06-D3(BJ)": 0.5, "rev-vdW-DF2": 0.61, "RPBE": 1.13}, "agreement": "The slab's 3 methods with dispersion span 0.11 eV, or 21% of r²SCAN+rVV10's value.", "zero_point_term_to_add_eV": {"r²SCAN+rVV10": -0.06}}, {"quantity": "adsorption energy", "definition": "The energy of the path's start less that of the reactants apart. It's negative where the gas binds, before it reacts. Only places near the reacting sites were searched.", "eV": {"r²SCAN+rVV10": -0.46, "HSE06-D3(BJ)": -0.71, "rev-vdW-DF2": -0.44, "RPBE": 0.28}, "agreement": "The slab's 3 methods with dispersion agree on the sign, and span 0.27 eV, or 59% of r²SCAN+rVV10's value. RPBE, without dispersion, has the opposite sign to r²SCAN+rVV10.", "zero_point_term_to_add_eV": {"r²SCAN+rVV10": 0.02}}, {"quantity": "reaction energy", "definition": "The energy of the path's end less that of the reactants apart. It's negative where the step releases energy. The product is the minimum in which this path ends, and may not be the lowest.", "eV": {"r²SCAN+rVV10": -1.15, "HSE06-D3(BJ)": -1.49, "rev-vdW-DF2": -0.81, "RPBE": -0.08}, "agreement": "The slab's 3 methods with dispersion agree on the sign, and span 0.68 eV, or 59% of r²SCAN+rVV10's value. RPBE, without dispersion, has the same sign as r²SCAN+rVV10.", "zero_point_term_to_add_eV": {"r²SCAN+rVV10": 0.02}}], "rate_constants": {"about": "log₁₀ of rates in s⁻¹ over one saddle at one site, by harmonic transition-state theory. Each takes its method's energies, and r²SCAN+rVV10's quantum vibrations of the atoms that the zero-point terms cover, with those under 50 cm⁻¹ raised to that. The spread is that of the methods with dispersion. It isn't the whole error, since tunnelling, other paths, anharmonic motion and the other atoms' entropy are left out. None is given where a barrier is too low for the theory, or from a molecule that the method binds by under 3kT. They haven't been checked against measurements, and aren't rates of growth or etching.", "tables": [{"of": "From the gas over the saddle. It's for a free site and an ideal gas at 1 Torr, and holds while adsorbed molecules mostly desorb again. None is given where they would mostly fill the site.", "rates": [{"celsius": 300, "log10_per_second": {"r²SCAN+rVV10": -0.7, "HSE06-D3(BJ)": 1.8, "rev-vdW-DF2": -1.6, "RPBE": -10.1}, "spread_in_decades": 3.4}, {"celsius": 400, "log10_per_second": {"r²SCAN+rVV10": -0.6, "HSE06-D3(BJ)": 1.5, "rev-vdW-DF2": -1.3, "RPBE": -8.5}, "spread_in_decades": 2.8}, {"celsius": 500, "log10_per_second": {"r²SCAN+rVV10": -0.5, "HSE06-D3(BJ)": 1.4, "rev-vdW-DF2": -1.1, "RPBE": -7.4}, "spread_in_decades": 2.5}]}, {"of": "From the path's start over the saddle. The molecule can desorb instead, so this doesn't rank gases by how readily they react.", "rates": [{"celsius": 300, "log10_per_second": {"r²SCAN+rVV10": 7.3, "HSE06-D3(BJ)": 7.6, "rev-vdW-DF2": 6.6, "RPBE": null}, "spread_in_decades": 1.0}, {"celsius": 400, "log10_per_second": {"r²SCAN+rVV10": 7.9, "HSE06-D3(BJ)": 8.2, "rev-vdW-DF2": 7.3, "RPBE": null}, "spread_in_decades": 0.9}, {"celsius": 500, "log10_per_second": {"r²SCAN+rVV10": 8.4, "HSE06-D3(BJ)": 8.6, "rev-vdW-DF2": 7.8, "RPBE": null}, "spread_in_decades": 0.8}]}, {"of": "Backwards from the path's end over the saddle.", "rates": [{"celsius": 300, "log10_per_second": {"r²SCAN+rVV10": 2.5, "HSE06-D3(BJ)": 2.0, "rev-vdW-DF2": 4.6, "RPBE": 2.6}, "spread_in_decades": 2.6}, {"celsius": 400, "log10_per_second": {"r²SCAN+rVV10": 4.1, "HSE06-D3(BJ)": 3.6, "rev-vdW-DF2": 5.8, "RPBE": 4.1}, "spread_in_decades": 2.2}, {"celsius": 500, "log10_per_second": {"r²SCAN+rVV10": 5.2, "HSE06-D3(BJ)": 4.8, "rev-vdW-DF2": 6.8, "RPBE": 5.3}, "spread_in_decades": 2.0}]}]}, "notes": ["A separate search over sites and conformers found no product of this equation alone that lies more than 0.05 eV below this path's.", "The first path began above the adsorbed complex, and had its top at +0.28 eV from the reactants apart in r²SCAN+rVV10. So the potential also drove the step's bonds from that complex, and DFT tried the lowest of those paths. This record gives the second path. The first's last energy is -0.40 eV.", "HSE06-D3(BJ)'s values are less sure, since the program warned of the saddle (dispersion reference change)."], "states": {"about": "All of these are r²SCAN+rVV10's, unless a key names another method. An atom's number is its place in the cell, and a bonded neighbour is any atom within about 1.3 times the sum of the covalent radii, which at a saddle can be a mere contact. Energies count from the surface before the step, with any arriving gas far away. An imaginary wavenumber is from DFT's curvature along a direction that the optimiser's model gave, so its size is a lower limit. Stiff vibrations are the harmonic ones above 1300 cm⁻¹, of the atoms around the reacting bonds alone. Bader's charges are left out where their basins were doubtful, and on a slab with covalent bonds between like atoms, where their signs can mislead. Löwdin's are on another scale, and are too positive by the electrons that their orbitals miss, as their mean shows. A slab's gap and edges are those of the whole thin slab at its k-points, surface states and underside included, so they aren't the material's own. Those points omit Γ, so they can overstate even the slab's gap, and serve only to compare states. Where a molecule has no bound empty level, its LUMO is a state of its box. The dipole is the whole cell's, and is positive where its positive end is on top.", "in_order": [{"state": "the surface before the step", "is": "a minimum", "bonded_neighbours_Å": {"Ge3": "Ge14 2.48, Ge17 2.48, Ge15 2.48", "Ge110": "Ge16 2.59, Ge2 2.62, Ge4 2.63, Ge6 2.63"}, "loewdin_charges_e": {"Ge3": -0.09, "Ge110": 0.11, "mean of all atoms": 0.03}, "gap_eV": {"r²SCAN+rVV10": 0.6, "HSE06-D3(BJ)": 0.87}, "band_edges_from_the_vacuum_eV": {"r²SCAN+rVV10": {"highest_filled": -4.81, "lowest_empty": -4.21}, "HSE06-D3(BJ)": {"highest_filled": -4.88, "lowest_empty": -4.0}}, "dipole_e_Å": -0.27}, {"state": "the arriving gas", "is": "a molecule of Si₃H₈", "lengths_Å": {"Si112–H121": 1.49}, "stiff_vibrations_per_cm": [2191, 2198, 2209, 2213, 2217, 2218, 2220, 2222], "bonded_neighbours_Å": {"Si112": "H122 1.49, H121 1.49, Si113 2.34, Si117 2.34", "H121": "Si112 1.49"}, "loewdin_charges_e": {"Si112": 0.24, "H121": -0.06, "mean of all atoms": 0.05}, "homo_lumo_gap_eV": {"r²SCAN+rVV10": 6.35, "HSE06-D3(BJ)": 6.88}}, {"state": "the path's start", "is": "a minimum", "energy_eV": -0.46, "lengths_Å": {"Si112–Ge3": 4.28, "H121–Ge110": 5.48, "Si112–H121": 1.49}, "stiff_vibrations_per_cm": [2162, 2176, 2190, 2195, 2198, 2202, 2208, 2210], "bonded_neighbours_Å": {"Ge3": "Ge14 2.48, Ge15 2.48, Ge17 2.48", "Ge110": "Ge16 2.60, Ge2 2.63, Ge6 2.63, Ge4 2.64", "Si112": "H121 1.49, H122 1.49, Si113 2.34, Si117 2.34", "H121": "Si112 1.49"}, "loewdin_charges_e": {"Ge3": -0.12, "Ge110": 0.1, "Si112": 0.23, "H121": -0.05, "mean of all atoms": 0.03}, "gap_eV": {"r²SCAN+rVV10": 0.59, "HSE06-D3(BJ)": 0.87}, "dipole_e_Å": -0.29}, {"state": "the saddle", "is": "a saddle", "energy_eV": 0.07, "lengths_Å": {"Si112–Ge3": 2.63, "H121–Ge110": 1.93, "Si112–H121": 1.72}, "angles_deg": {"H121–Si112–Ge3": 144, "Si112–H121–Ge110": 113}, "imaginary_wavenumber_per_cm": 74, "stiff_vibrations_per_cm": [1936, 2196, 2199, 2209, 2210, 2214, 2216], "bonded_neighbours_Å": {"Ge3": "Ge15 2.46, Ge14 2.46, Ge17 2.46, Si112 2.63", "Ge110": "H121 1.93, Ge2 2.65, Ge6 2.65, Ge16 2.78, Ge4 2.78", "Si112": "H122 1.51, H121 1.72, Si117 2.33, Si113 2.33, Ge3 2.63", "H121": "Si112 1.72, Ge110 1.93"}, "loewdin_charges_e": {"Ge3": -0.06, "Ge110": 0.18, "Si112": 0.21, "H121": -0.1, "mean of all atoms": 0.03}, "gap_eV": {"r²SCAN+rVV10": 0.55, "HSE06-D3(BJ)": 0.82}, "dipole_e_Å": -0.1}, {"state": "the path's end", "is": "a minimum", "energy_eV": -1.15, "lengths_Å": {"Si112–Ge3": 2.39, "H121–Ge110": 1.55, "Si112–H121": 4.25}, "stiff_vibrations_per_cm": [1956, 2137, 2194, 2198, 2201, 2206, 2216, 2217], "bonded_neighbours_Å": {"Ge3": "Si112 2.39, Ge15 2.44, Ge14 2.44, Ge17 2.44", "Ge110": "H121 1.55, Ge4 2.58, Ge2 2.58, Ge6 2.59, Ge16 2.89", "Si112": "H122 1.50, Si117 2.34, Si113 2.34, Ge3 2.39", "H121": "Ge110 1.55"}, "loewdin_charges_e": {"Ge3": 0.0, "Ge110": 0.16, "Si112": 0.12, "H121": -0.03, "mean of all atoms": 0.03}, "gap_eV": {"r²SCAN+rVV10": 0.52, "HSE06-D3(BJ)": 0.79}, "dipole_e_Å": -0.15}]}, "structures": {"about": "Positions in Å of the reacting groups and the atoms that hold them, with the vacuum along +z. The slab is periodic in its plane, so two bonded atoms may be printed a cell apart. The minima and saddles are r²SCAN+rVV10's.", "the path's start": "Ge2 9.29 0.10 18.02; Ge3 5.78 2.00 18.72; Ge4 12.59 2.01 18.03; Ge6 9.28 3.92 18.03; Ge14 6.85 0.14 17.48; Ge15 3.63 2.01 17.50; Ge16 10.39 2.02 16.87; Ge17 6.84 3.87 17.48; Ge110 10.37 2.00 19.47; Si112 7.60 2.02 22.59; Si113 6.71 4.01 21.76; H114 5.23 3.93 21.64; H115 7.29 4.37 20.44; H116 7.04 5.11 22.71; Si117 6.71 0.02 21.77; H118 7.03 -1.07 22.73; H119 7.31 -0.36 20.46; H120 5.24 0.11 21.64; H121 7.39 2.02 24.07; H122 9.08 2.02 22.38", "the saddle": "Ge2 9.31 0.12 18.04; Ge3 5.76 2.00 18.46; Ge4 12.57 2.00 18.23; Ge6 9.31 3.89 18.04; Ge14 6.88 0.07 17.43; Ge15 3.49 2.01 17.51; Ge16 10.45 2.01 16.91; Ge17 6.88 3.94 17.43; Ge110 10.19 2.01 19.68; Si112 7.30 2.01 20.60; Si113 6.72 4.04 21.57; H114 5.24 4.17 21.68; H115 7.24 5.16 20.74; H116 7.32 4.13 22.93; Si117 6.71 -0.03 21.58; H118 7.32 -0.11 22.94; H119 7.24 -1.14 20.75; H120 5.24 -0.15 21.69; H121 8.93 2.01 21.13; H122 8.03 2.00 19.27", "the path's end": "Ge2 9.39 0.20 18.12; Ge3 5.78 2.00 18.28; Ge4 12.47 2.00 18.11; Ge6 9.39 3.81 18.12; Ge14 6.96 0.03 17.48; Ge15 3.47 2.01 17.50; Ge16 10.40 2.01 16.77; Ge17 6.96 3.98 17.48; Ge110 10.41 2.00 19.67; Si112 6.18 2.01 20.64; Si113 5.50 3.89 21.86; H114 4.03 4.08 21.81; H115 6.17 5.13 21.38; H116 5.89 3.66 23.28; Si117 5.54 0.12 21.86; H118 5.93 0.34 23.27; H119 6.22 -1.11 21.36; H120 4.07 -0.09 21.81; H121 10.39 2.00 21.22; H122 7.67 2.02 20.73"}, "run_times": ["relaxations with the learned potential PET-MAD and D3(BJ) (111 atoms): 57 s on 8 vCPUs (AMD EPYC).", "search for the step's paths with the learned potential PET-MAD and D3(BJ) (122 atoms): 3,429 s on 16 vCPUs (AMD EPYC).", "r²SCAN+rVV10 relaxation in our DFT code, with the learned potential PET-MAD choosing the steps, 7 runs (111 to 122 atoms): 125 to 302 s each on 16 vCPUs (AMD EPYC, Intel Xeon).", "r²SCAN+rVV10 single point in our DFT code, with a search for lower electronic states, 13 runs (111 to 122 atoms): 414 to 1,568 s each on 16 vCPUs (AMD EPYC, AMD EPYC 9755, Intel Xeon).", "r²SCAN+rVV10 relaxation of a molecule in our DFT code, with the learned potential PET-MAD choosing the steps (11 atoms): 22 s on 8 vCPUs (AMD EPYC).", "r²SCAN+rVV10 single point of a molecule in our DFT code, with a search for lower electronic states (11 atoms): 31 s on 8 vCPUs (AMD EPYC).", "r²SCAN+rVV10 search for saddles and their ends in our DFT code, with the learned potential PET-MAD choosing the steps, 2 runs (122 atoms): 4,889 to 5,023 s each on 16 vCPUs (AMD EPYC 9755, Intel Xeon).", "search for the lowest product with the learned potential PET-MAD and D3(BJ) (122 atoms): 417 s on 16 vCPUs (AMD EPYC).", "rev-vdW-DF2 single point in our DFT code, with a search for lower electronic states, 2 runs (111 to 122 atoms): 357 to 736 s each on 16 vCPUs (AMD EPYC, Intel Xeon).", "RPBE single point in our DFT code, with a search for lower electronic states, 2 runs (111 to 122 atoms): 410 to 1,176 s each on 16 vCPUs (AMD EPYC, Intel Xeon).", "HSE06-D3(BJ) single point in our DFT code, with a search for lower electronic states (122 atoms): 43 s on one H100.", "rev-vdW-DF2 single point of a molecule in our DFT code, with a search for lower electronic states (11 atoms): 13 s on 8 vCPUs (AMD EPYC).", "RPBE single point of a molecule in our DFT code, with a search for lower electronic states (11 atoms): 8 s on 8 vCPUs (AMD EPYC).", "HSE06-D3(BJ) single point of a molecule in our DFT code, with a search for lower electronic states (11 atoms): 28 s on 8 vCPUs (AMD EPYC).", "HSE06-D3(BJ) single point in our DFT code, with a search for lower electronic states (111 atoms): 895 s on 32 vCPUs (Intel Xeon).", "rev-vdW-DF2 single points on 3 structures in our DFT code, with a search for lower electronic states, 2 runs (122 atoms): 1,075 to 1,947 s each on 16 vCPUs (AMD EPYC, AMD EPYC 9755).", "RPBE single points on 3 structures in our DFT code, with a search for lower electronic states, 2 runs (122 atoms): 1,541 to 2,920 s each on 16 vCPUs (AMD EPYC 9755, Intel Xeon).", "HSE06-D3(BJ) single points on 3 structures in our DFT code, with a search for lower electronic states, 2 runs (122 atoms): 119 to 128 s each on one H100.", "r²SCAN+rVV10 force constants by finite differences in our DFT code, 8 runs (111 to 122 atoms): 2,584 to 11,154 s each on 16 vCPUs (AMD EPYC, AMD EPYC 9755, Intel Xeon).", "r²SCAN+rVV10 force constants by finite differences in our DFT code, 2 runs (11 atoms): 185 to 328 s each on 8 vCPUs (AMD EPYC).", "search for paths from the adsorbed complex with the learned potential PET-MAD and D3(BJ) (122 atoms): 1,750 s on 8 vCPUs (AMD EPYC 9755).", "r²SCAN+rVV10 search for a saddle in our DFT code, with the learned potential PET-MAD choosing the steps, 2 runs (122 atoms): 768 to 1,996 s each on 16 vCPUs (AMD EPYC 9755, Intel Xeon 6975P-C)."]}